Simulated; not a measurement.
{"formula": "BiPtCr2O8", "space_group": "Cmmm", "property": "relaxed structure and formation energy", "method": {"name": "r²SCAN+U (U = 1 eV on Cr)", "program": "dft", "known_error": "On oxides and halides with a U in our tests, it missed measured formation enthalpies by 0.03 eV per atom and volumes by 1% on average. Its competing phases and elements may have used any of our builds. Put on one zero, their energies agreed within 0.13 meV per atom in nine of ten, but about one magnetic run in fifty ended in another state."}, "notes": ["A learned potential took the relaxation's first steps, and DFT finished it. No distortion of lower symmetry was looked for, except any that an order of spins or orbitals brings, so the crystal may be unstable against one.", "The values with spin–orbit coupling rest on a further run, with no atom moved and the spins started along c. All the others leave it out. In our tests on four compounds of Pb, formation energies lay 0.12 eV per atom below measured enthalpies on average without the coupling, and 0.03 below with it.", "The hull is built from a list of measured and predicted phases of these elements, in the same method. Most of those were relaxed by a learned potential and then loosely by DFT, which in a few left the potential's cell as it was.", "The energies of the metals with a U, and of O₂, F₂ and Cl₂, each have a shift that is fitted to measured formation enthalpies.", "A label such as O1 counts that element's sites, in the structure's order.", "The formation energy is relative to rhombohedral Bi, fcc Pt, Cr's fitted energy and O₂'s fitted energy.", "Our list of phases has no other structure of this formula, so none was compared.", "r²SCAN+U can choose the wrong magnetic order, or give one to a crystal that really has none."], "caution": "Some of these results are doubtful; see the notes after them.", "values": {"formation_energy_eV_per_atom": -1.482, "energy_above_hull_meV_per_atom": 75, "band_gap_eV": 0.0, "states_at_fermi_level_per_eV_per_atom": 0.13, "unenhanced_sommerfeld_coefficient_mJ_per_K2_per_mol_of_atoms": 0.32, "density_g_per_cm3": 7.99, "volume_Å3_per_atom": 11.01, "magnetic_order": "ferromagnetic", "kind_of_order_is_decided_in_this_method": false, "net_moment_μB_per_formula_unit": 5.0, "formation_energy_with_spin_orbit_eV_per_atom": -1.453, "band_gap_with_spin_orbit_eV": 0.0, "states_at_fermi_level_with_spin_orbit_per_eV_per_atom": 0.13, "dimensions_of_bonding": 3, "is_polar": false, "nearest_neighbours_Å": {"Cr–O": 1.96, "Pt–O": 1.97, "Bi–O": 2.06}, "neighbours": {"Bi": "6 O (2 at 2.06 and 4 at 2.10 Å) [BiO₆ octahedron, angles 77 to 103°]", "Pt": "6 O (2 at 1.97 and 4 at 1.98 Å) [PtO₆ octahedron, angles 83 to 97°]", "Cr": "6 O (4 at 1.96 and 2 at 1.99 Å) [CrO₆ octahedron, angles 71 to 105°]", "O1": "2 Cr at 1.99 Å and 1 Bi at 2.06 Å", "O2": "2 Cr at 1.96 Å and 1 Pt at 1.97 Å", "O3": "1 Cr at 1.96 Å, 1 Pt at 1.98 Å and 1 Bi at 2.10 Å"}, "shortest_distances_of_other_pairs_Å": {"Cr–Cr": 3.04, "Bi–Pt": 3.13, "Pt–Cr": 3.56, "Bi–Cr": 3.6}, "lowest_mixture_of_other_formulas": [{"formula": "Bi3Pt3O11", "space_group": "Pn-3", "share_of_atoms": 0.386, "formation_energy_eV_per_atom": -1.087, "structure_is_from": "the Materials Project"}, {"formula": "CrO2", "space_group": "P4_2/mnm", "share_of_atoms": 0.364, "formation_energy_eV_per_atom": -2.077, "structure_is_from": "the Materials Project"}, {"formula": "Bi2Cr4O15", "space_group": "P-1", "share_of_atoms": 0.159, "formation_energy_eV_per_atom": -1.592}, {"formula": "PtCrO4", "space_group": "I4_1md", "share_of_atoms": 0.091, "formation_energy_eV_per_atom": -1.414, "structure_is_from": "OQMD"}], "energy_above_that_mixture_meV_per_atom": 75}, "structure": {"cell": {"a": 6.439, "b": 6.549, "c": 6.267}, "sites": [["Bi", "2a", 0, 0, 0], ["Pt", "2d", 0, 0, 0.5], ["Cr", "4l", 0, 0.5, 0.2579], ["O", "4g", 0.3206, 0, 0], ["O", "4h", 0.3067, 0, 0.5], ["O", "8n", 0, 0.2003, 0.2624]], "relaxed_in": "r²SCAN+U (U = 1 eV on Cr)", "before_relaxation": {"source": "a calculated one from the Alexandria database", "space_group": "Cmmm", "cell": {"a": 6.543, "b": 6.674, "c": 6.392}, "sites": [["Bi", "2a", 0, 0, 0], ["Pt", "2d", 0, 0, 0.5], ["Cr", "4l", 0, 0.5, 0.257], ["O", "4g", 0.3216, 0, 0], ["O", "4h", 0.3045, 0, 0.5], ["O", "8n", 0, 0.1989, 0.2646]]}}, "notes_on_the_results": {"notes": ["The states at the Fermi level are averaged over about 0.1 eV. Its bands overlap so little that this average may be what gives it most of them, so they and the Sommerfeld coefficient are only rough.", "Through its 6 O, Bi shares edges with 2 Pt, and corners with 8 Cr. Through its 6 O, Pt shares edges with 2 Bi, and corners with 8 Cr. Through its 6 O, Cr shares edges with 2 Cr, and corners with 4 Bi and 4 Pt.", "The magnetic order is undecided, since the lowest states are too close to rank with confidence.", "Occupations of the d shells' natural orbitals, out of 1 for each spin, with U = 1 eV on Cr: Cr, majority 0.97, 0.93, 0.90, 0.32 × 2 and minority 0.25, 0.24, 0.11, 0.10, 0.07.", "The electrons with a U may settle in several states, and this is the lowest that a search found in this cell.", "It has no gap, as the valence and conduction bands overlap, by at least 0.16 eV.", "With spin–orbit coupling it has no gap, as the valence and conduction bands, of both spins together, overlap by at least 0.16 eV. Without it there is none, as they overlap by at least 0.16 eV. The two overlaps come from different k-points, so a change in them needn't all be the coupling's.", "The crystal comes out as a metal with its U, which suits insulators: a U favours moments, and an order of charges or orbitals that would open a gap can be missed."]}, "run_times": {"relaxation_and_ground_state": ["The learned potential PET-OMat, first guess at the structure, which DFT may not use (12 atoms): 7 s on 4 vCPUs (AMD EPYC).", "r²SCAN+U single point, 12 runs (12 atoms): from 10 s (36 k-points, spin-polarised, light settings) to 36 s (200 k-points, spin-polarised, light settings) on 4 vCPUs (Intel Xeon), summing to 4.2 min.", "r²SCAN+U single point, 18 runs (spin-polarised): from 7 s (24 atoms, 5×5×5 k-mesh, light settings) to 67 s (24 atoms, 384 k-points) on 16 vCPUs, summing to 6.3 min.", "r²SCAN+U search for the lowest filling of the orbitals, 2 runs (12 atoms, 32 k-points, spin-polarised, light settings): 14 to 19 s each on 4 vCPUs (Intel Xeon).", "r²SCAN+U relaxation, 5 runs: from 10 s (12 atoms, 300 k-points, 8 steps) to 90 s (24 atoms, 140 k-points, spin-polarised, 5 steps) on 16 vCPUs, summing to 2.8 min.", "r²SCAN+U single point with band energies, 4 runs (12 atoms, 768 k-points, spin-polarised): from 21 s (bands at 4 k-points) to 39 s (bands at 886 k-points) on 16 vCPUs, summing to 1.9 min.", "r²SCAN+U single point with density of states (12 atoms, 245 k-points, 1,960-point k-mesh for the density of states, spin-polarised): 14 s on 16 vCPUs (AMD EPYC).", "r²SCAN+U+SOC single point with density of states (12 atoms, 245 k-points, 1,960-point k-mesh for the density of states): 2.1 min on 16 vCPUs (Intel Xeon).", "r²SCAN+U+SOC single point with band energies (12 atoms, 245 k-points, bands at 16 k-points): 20 s on 16 vCPUs (AMD EPYC).", "Together these used 4.0 vCPU-hours."]}}